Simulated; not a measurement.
{"formula": "K2HgGeSe4", "space_group": "I-42m", "property": "relaxed structure and formation energy", "method": {"name": "r²SCAN+rVV10", "program": "dft"}, "notes": ["A learned potential took the relaxation's first steps, and DFT finished it. No distortion of lower symmetry was looked for, except any that an order of spins or orbitals brings, so the crystal may be unstable against one.", "The values with spin–orbit coupling rest on a further run, with no atom moved. All the others leave it out.", "The hull is built from a list of measured and predicted phases of these elements, in the same method. Most of those were relaxed by a learned potential and then loosely by DFT, which in a few left the potential's cell as it was.", "Our list of phases has no other structure of this formula, so none was compared.", "The gap in r²SCAN+rVV10 is typically 20 to 30% too narrow, by our tests.", "With spin–orbit coupling a gap in r²SCAN+rVV10 is usually too narrow, so it needn't be nearer the real one than the gap without."], "values": {"formation_energy_eV_per_atom": -0.838, "energy_above_hull_meV_per_atom": 0, "cohesive_energy_eV_per_atom": 3.02, "band_gap_eV": 1.77, "gap_is_direct": false, "least_direct_gap_eV": 1.84, "density_g_per_cm3": 5.12, "volume_Å3_per_atom": 27.07, "magnetic_order": "none", "formation_energy_with_spin_orbit_eV_per_atom": -0.839, "band_gap_with_spin_orbit_eV": 1.66, "least_direct_gap_with_spin_orbit_eV": 1.82, "dimensions_of_bonding": 3, "is_polar": false, "nearest_neighbours_Å": {"Ge–Se": 2.38, "Hg–Se": 2.71, "K–Se": 3.31}, "neighbours": {"K": "8 Se (4 at 3.31 and 4 at 3.55 Å) and 2 K at 3.44 Å", "Hg": "4 Se at 2.71 Å [HgSe₄, with angles of 87 and 122°]", "Ge": "4 Se at 2.38 Å [GeSe₄ tetrahedron, angles 103 to 113°]", "Se": "1 Ge at 2.38 Å, 1 Hg at 2.71 Å (Ge–Se–Hg 85°) and 4 K (2 at 3.31 and 2 at 3.55 Å)"}, "shortest_distances_of_other_pairs_Å": {"Hg–Ge": 3.44, "K–Hg": 3.97, "K–Ge": 3.97}, "lowest_mixture_of_other_formulas": [{"formula": "K2GeSe3", "space_group": "P-1", "share_of_atoms": 0.5, "formation_energy_eV_per_atom": -1.009, "structure_is_from": "the Materials Project"}, {"formula": "K2Hg3Ge2Se8", "space_group": "Aea2", "share_of_atoms": 0.312, "formation_energy_eV_per_atom": -0.596, "structure_is_from": "the Materials Project"}, {"formula": "K2Hg3Se4", "space_group": "Pbcn", "share_of_atoms": 0.188, "formation_energy_eV_per_atom": -0.702, "structure_is_from": "the Materials Project"}], "energy_above_that_mixture_meV_per_atom": -15}, "structure": {"cell": {"a": 7.938, "c": 6.873}, "sites": [["K", "4c", 0, 0.5, 0], ["Hg", "2a", 0, 0, 0], ["Ge", "2b", 0, 0, 0.5], ["Se", "8i", 0.1667, 0.1667, 0.2851]], "relaxed_in": "r²SCAN+rVV10", "before_relaxation": {"source": "a calculated one, made by putting other elements into a structure from the Materials Project or the Crystallography Open Database and relaxing it with the learned potential PET-OMat", "space_group": "I-42m", "cell": {"a": 8.145, "c": 7.053}, "sites": [["K", "4c", 0, 0.5, 0], ["Hg", "2a", 0, 0, 0], ["Ge", "2b", 0, 0, 0.5], ["Se", "8i", 0.1635, 0.1635, 0.2857]]}}, "notes_on_the_results": {"notes": ["Through its 4 Se, Hg shares edges with 2 Ge. Through its 4 Se, Ge shares edges with 2 Hg. That count leaves out K.", "The formation energy is relative to bcc K, solid Hg, diamond Ge and trigonal Se.", "The relaxed crystal is itself among the listed phases, one from Alexandria.", "No moments survive from a start with parallel spins.", "The band gap is indirect, from a point near k = (0.13, 0.13, 0.77) to the zone-boundary point k = (1, 0, 0). At their nearest, the two edges' k-points lie 0.26 Å⁻¹ apart. The least direct gap lies at the zone-boundary point k = (1, 0, 0). Here k is in the reciprocal axes of the conventional cell."], "on_the_method": {"known_error": "On compounds with a large volume per atom in our tests, it missed measured formation enthalpies by 0.06 eV per atom and volumes by 1.7% on average. Its competing phases and elements may have used any of our builds. Put on one zero, their energies agreed within 0.13 meV per atom in nine of ten, but about one magnetic run in fifty ended in another state."}}, "run_times": {"relaxation_and_ground_state": ["r²SCAN+rVV10 single point, 3 runs (8 atoms): from 4 s (3×3×3 k-mesh) to 26 s (192 k-points) on 4 vCPUs, summing to 47 s.", "r²SCAN+rVV10 relaxation (8 atoms, 45 k-points, 6 steps): 25 s on 4 vCPUs (Intel Xeon).", "r²SCAN+rVV10 single point with band energies, 3 runs (8 atoms, 45 k-points): from 7 s (bands at 22 k-points) to 25 s (bands at 36 k-points) on 4 vCPUs, summing to 51 s.", "r²SCAN+rVV10+SOC single point with band energies (8 atoms, 3×3×3 k-mesh, bands at 9 k-points): 13 s on 4 vCPUs (AMD EPYC).", "r²SCAN+rVV10+SOC single point with band energies (8 atoms, 3×3×3 k-mesh, with a search for the band edges over many further k-points): 10 s on 16 vCPUs (Intel Xeon).", "Together these used 12 vCPU-minutes."]}}